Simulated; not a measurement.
{"formula": "MnNiZn", "space_group": "Imm2", "property": "plasma frequency and Fermi velocity", "method": {"name": "r²SCAN", "program": "The DFT code and BoltzTraP2 26.3.1", "known_error": "In our tests on 28 metals, its plasma frequencies missed the measured ones by 13% in the median and were mostly too high, most of all in the magnets Fe and FeSn, at 1.7 and 2.6 times the measured."}, "notes": ["BoltzTraP2 interpolated the bands from 2155 irreducible k-points. The sums over the Fermi surface are at 300 K, without spin–orbit coupling. The plasma frequency is Drude's, unscreened. All electrons are taken to have one mean free path λ, which isn't calculated. Correlations that make electrons heavier are left out.", "These are the figures of the magnetic order that is given, and can change much with that order.", "The remaining notes are on the crystal's structure and ground state.", "r²SCAN can give a metal moments that are too large, or that the real one lacks, and can choose the wrong order.", "r²SCAN's large moments on Mn made several metals' volumes over 5% too large in our tests."], "structure": {"cell": {"a": 2.846, "b": 3.257, "c": 8.202}, "sites": [["Mn", "2a", 0, 0, 0], ["Ni", "2a", 0, 0, 0.3412], ["Zn", "2a", 0, 0, 0.6808]], "relaxed_in": "r²SCAN", "starting_structure": "a calculated one from the Alexandria database"}, "values": {"plasma_frequency_eV": 6.14, "rms_fermi_velocity_1e5_m_per_s": 7.46, "resistivity_times_mean_free_path_1e-16_ohm_m2": 11.1, "lowest_plasma_frequency_eV": 5.73, "highest_plasma_frequency_eV": 6.7, "resistivity_times_mean_free_path_along_best_axis_1e-16_ohm_m2": 7.75, "resistivity_times_mean_free_path_along_worst_axis_1e-16_ohm_m2": 14.2, "spin_polarisation_of_current_percent": 78}, "ground_state": {"method": "r²SCAN", "program": "dft", "energy_above_hull_meV_per_atom": 16, "magnetic_order": "ferromagnetic"}, "notes_on_the_results": {"notes": ["The plasma frequency is 6.70 eV along b, 5.96 along c and 5.73 along a, with a root mean square of 6.14.", "The resistivity times λ is 7.75 × 10⁻¹⁶ Ω m² along b, 14.0 along a and 14.2 along c, with a harmonic mean of 11.1.", "The mean plasma frequency is 5.79 eV for the majority spin and 2.06 eV for the minority spin, which add in squares. In these sums the two spins have 0.17 and 0.16 states per eV and atom, with root-mean-square velocities of 9.92 and 3.53 × 10⁵ m/s. With one relaxation time, the current's spin polarisation is 78%, in favour of the majority spin."]}, "run_times": {"this_property": ["r²SCAN single point with band energies, 6 runs (3 atoms, 5,400 k-points, spin-polarised): from 15 s (bands at 320 k-points) to 29 s (bands at 787 k-points) on 16 vCPUs (AMD EPYC), summing to 2.1 min.", "BoltzTraP2, band interpolation and Boltzmann transport, 3 runs (3 atoms, 5 bands): from 10 s (306 irreducible k-points) to 27 s (2,155 irreducible k-points) on 4 vCPUs (AMD EPYC), summing to 51 s.", "Together these used 36 vCPU-minutes."]}}